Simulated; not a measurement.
{"molecule": "InF3", "what": "The cross section and rate for the ionisation of indium trifluoride by electrons, with its polarisability, in the gas", "formula": "F3In", "about": "Each species is calculated as one molecule in vacuum, in its lowest form found. Molecules are chosen to fill series, and some have never been made.", "series": ["The ions of MF3, in the gas", "The ions of InF2X, in the gas", "The ions of InX3, in the gas", "The ions of InH₃₋ₙFₙ, in the gas", "The ions of InMe₃₋ₙFₙ, in the gas", "The ions of InFₙ, in the gas", "The ions of InF₃₋ₙClₙ, in the gas", "The ions of InF₃₋ₙBrₙ, in the gas", "The ions of InF₃₋ₙIₙ, in the gas", "The ions of InF₃₋ₙ(NH2)ₙ, in the gas", "The ions of InF₃₋ₙ(OH)ₙ, in the gas"], "method": {"structure": "The lowest form found of the neutral, a singlet, from starts that the learned potential OrbMol-v2 proposed. It was relaxed in ωB97X-D3(BJ), in PySCF.", "cross_section": "The binary-encounter-Bethe (BEB) model of Kim and Rudd (Phys. Rev. A 50, 3954), a formula with no fitted constant, on the binding and kinetic energies of Hartree–Fock orbitals from PySCF 2.15.1. Those are in def2-TZVP. The level with the largest share (96%) of the orbital that ωB97X-D3(BJ)'s ion lacks is moved to ωB97M-V's vertical ionisation energy, as is any that lies above that, and the others keep Hartree–Fock's energies, which are often too deep. The rates depend strongly on those levels, so they're rougher than the peak. It's the total over all the ions that a collision gives, but leaves out excitation followed by autoionisation. Orbitals of like energies are listed together. Atoms beyond Ne have that basis uncontracted, and SBKJC core potentials, after Huo and Kim (Chem. Phys. Lett. 319, 576). Ionisation from those cores is left out.", "on_G₀W₀'s_levels": "The same sum, on ωB97X-D3(BJ)'s orbitals in that basis, with their binding energies from PySCF's G₀W₀ (density-fitted, by analytic continuation), and with no level moved. Each estimates a band of the photoelectron spectrum, without spin–orbit coupling, though beyond about 20 eV a real band often breaks up into satellites. Levels that DFT puts deeper than 40 eV only keep DFT's energies, and are marked so. A level's make-up is Löwdin's, in the free atoms' orbitals.", "dipole_and_polarisability": "ωB97M-V without its VV10 term, in PySCF, with all electrons in x2c-TZVPPall and diffuse functions. The polarisability is the electronic part alone, from the dipole in small static fields."}, "checks_against_measurements": ["On 13 measured peak cross sections of main-group molecules (etchants, CO2 and halides of Si, Ga, Ge and Sn), BEB on Hartree–Fock's levels is off by a mean of 1.54 Å² (20.6%), and it misses the limits that were set beforehand (20% in values, 50% in their differences, and 85% of those with the right sign). Its mean signed error is -9.8%, and its largest is 3.71 Å². Its differences between related molecules are 38% off, and 10 of the 11 that are clearly not zero have the right sign. On those 13, BEB on G₀W₀'s levels is off by 22.7%, and misses the limits too. On 7 more (alcohols, oxides of nitrogen and C2H2), which are too few to judge, the two are off by 12.5% and 20.6%, or 16.1% and 19.5% with a rough value for SiMe4.", "The rates, and the cross sections away from the peak, aren't checked.", "On 240 measured photoelectron bands up to 20 eV, of 50 small closed-shell molecules with no metal (matched in order), G₀W₀ is off by a mean of 0.24 eV (1.6%) and at most 1.0 eV, which passes the limit of 3% that was set beforehand. On 58 measured first bands of closed shells, many with heavy atoms, G₀W₀ is off by a mean of 0.15 eV (1.3%) and at most 0.5 eV, which passes the limit of 3% that was set beforehand. Radicals' aren't checked.", "On 16 measured polarisabilities (of hydrides, halides, three metallocenes and OsO4), ωB97M-V is off by a mean of 0.31 Å³ (3.6%), which passes the limit of 6% that was set beforehand, as do its trends. It had no case like this one, so this counts as unchecked."], "vertical_ionisation_energy_eV": {"ωB97M-V": 14.07, "PBE0-D3(BJ)": 13.53, "r²SCAN-D4": 13.02, "B2GP-PLYP-D3(BJ)": 14.12, "CCSD(T)": 14.33}, "Hartree–Fock_orbitals_[binding_eV,kinetic_eV,electrons]": [[16.2, 89.1, 4, "moved to the ionisation energy"], [16.7, 83.9, 6], [17.3, 78.6, 6], [18.5, 71.3, 2], [30.3, 122.6, 10], [41.8, 104.0, 6], [99.7, 89.5, 6], [146.9, 59.6, 2], [714.6, 1013.5, 6]], "BEB_cross_section_Å²": {"15 eV": 0.0549, "20 eV": 0.774, "30 eV": 2.53, "50 eV": 4.76, "70 eV": 5.8, "100 eV": 6.36, "200 eV": 6.06, "500 eV": 4.16, "1000 eV": 2.7}, "its_peak": {"eV": 124, "Å²": 6.44}, "BEB_rate_coefficient_for_Maxwellian_electrons_m³_per_s": {"kT = 2 eV": {"value": 1.5e-17, "with_the_methods'_highest_and_lowest_ionisation_energies": [1.3e-17, 2.3e-17]}, "kT = 3 eV": {"value": 2.5e-16, "with_the_methods'_highest_and_lowest_ionisation_energies": [2.4e-16, 3.3e-16]}, "kT = 5 eV": {"value": 3e-15, "with_the_methods'_highest_and_lowest_ionisation_energies": [2.9e-15, 3.4e-15]}, "kT = 10 eV": {"value": 2.5e-14, "with_the_methods'_highest_and_lowest_ionisation_energies": [2.4e-14, 2.6e-14]}}, "on_G₀W₀'s_levels": {"G₀W₀_levels_[binding_eV,kinetic_eV,electrons,make-up]": [[14.3, 91.1, 4, "96% F 2p"], [14.6, 85.5, 6, "99% F 2p"], [15.1, 78.1, 2, "92% F 2p"], [15.4, 79.3, 4, "93% F 2p"], [16.9, 68.7, 2, "73% F 2p, 21% In 5s"], [27.1, 121.3, 10, "96% In 4d"], [35.9, 104.7, 6, "89% F 2s"], [87.2, 89.7, 6, "100% In 4p", "DFT's"], [130.3, 60.4, 2, "100% In 4s", "DFT's"], [673.2, 1012.9, 6, "100% F 1s", "DFT's"]], "BEB_cross_section_Å²": {"15 eV": 0.0686, "20 eV": 1.26, "30 eV": 3.31, "50 eV": 5.81, "70 eV": 6.91, "100 eV": 7.45, "200 eV": 6.97, "500 eV": 4.72, "1000 eV": 3.04}, "its_peak": {"eV": 117, "Å²": 7.51}, "BEB_rate_coefficient_for_Maxwellian_electrons_m³_per_s": {"kT = 2 eV": 2.6e-17, "kT = 3 eV": 4.1e-16, "kT = 5 eV": 4.3e-15, "kT = 10 eV": 3.2e-14}, "agreement": "Its first level, at 14.29 eV, is 2% above ωB97M-V's vertical ionisation energy without its spin–orbit shift. Its peak is 16% above that on Hartree–Fock's levels, and its rate at kT = 3 eV is 61% above theirs."}, "in_ωB97M-V": {"dipole_moment_D": 0.03, "mean_polarisability_Å³": 4.49}, "atoms_in_ωB97X-D3(BJ)_Å": "In 0.000 0.000 0.000; F 0.513 -1.171 -1.434; F -0.022 1.901 -0.277; F -0.481 -0.728 1.712", "run_times": ["ωB97X-D3(BJ) relaxations of a neutral species, with its vibrations, and its single points in four functionals and with spin–orbit coupling, and its ions at that structure, its Hartree–Fock orbitals and its dipole in small fields, in PySCF (4 atoms): 179 s on 4 vCPUs (AMD EPYC).", "ωB97X-D3(BJ) single points of a neutral and its cation, with the neutral's Hartree–Fock orbitals and G0W0 levels, in PySCF (4 atoms): 16 s on 4 vCPUs (AMD EPYC)."]}